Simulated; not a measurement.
{"property": "binding of a point defect to a dislocation", "host": "InP", "host_structure": "zinc-blende", "dislocation": "90° Shockley partial", "burgers_vector": "1/6⟨112⟩, 2.41 Å long", "line": "⟨110⟩", "glide_plane": "{111}", "core": "P core", "form": "glide set, with the double-period reconstruction", "defect": "interstitial Li", "series": ["Interstitials at the 90° Shockley partial (P core; double period) in InP, by defect", "Interstitial Li at the dislocations of InP, by dislocation"], "definition": "The defect's energy in the perfect crystal less that at its best place found at the core, each over the same cell without it, so that a positive value means attraction. The defect is defined by the atoms added and removed, and may take any shape. The main value has the Fermi level at the middle of each method's own gap, and on each side the charge that HSE06 makes stable there, among those found. The cores' own bands keep their filling.", "cell": "A periodic cell of 576 atoms, 16.7 Å long along the line, has two straight dislocations of opposite sign, joined by a ribbon of intrinsic stacking fault. Each lies 20 Å from the nearest other, and the cell was strained to cancel its mean stress, except along the line. The two cores are chemically unlike, and can carry opposite charges, which shifts each one's electrostatic potential. One dislocation takes the defect.", "method": "Plane-wave PAW DFT in our DFT code, at 0 K, with no vibrations or spin–orbit coupling. Every run has a cutoff of 330 eV (the middle of its fade, and below the program's default for many elements) and Gaussian smearing of 0.01 eV. r²SCAN relaxed the structures, at its own lattice. The values in HSE06 and a dielectric-dependent r²SCAN hybrid (10.3% exact exchange, which is 1/ε∞ in r²SCAN) are single points on those. Each supercell's energy follows our DFT code's search for lower electronic states, magnetic ones included. The reference is a perfect supercell of 576 atoms with the same length along the line. Forces are under 0.02 eV/Å, at the k-point (¼, ¼, ¼). Charged cells have Kumagai and Oba's correction, with r²SCAN's static permittivity (a mean of 12.7), and the two cells are aligned by the potential at the atoms farthest from the cores. A charge counts only where our own test finds its carriers bound to the defect, and not spread through the cell or along a core. A carrier that only a hybrid's own relaxation would trap is missed.", "search": "At the core the learned potential PET-MAD made 96 relaxations, from unlike hollows and other places and from random leaps. At each charge of the main search another learned potential relaxed 76 starts. In 176 more in all, the interstitial had changed places with a near atom. DFT relaxed 37 structures: the lowest of those, and at other charges its own lowest and some with a bond opened, and some for their likeness to the crystal's best, and some from forms that were found for like defects or in other cells. The perfect crystal was searched likewise, with 5 in DFT.", "known_errors": "This kind of calculation missed its small check against measurements. In Si, r²SCAN binds neutral O 44% and neutral B 90% more strongly than measured, and neutral Au 53% more weakly, though measurements average over sites. A weaker check of sites, mostly against images of nitride alloys, passed with 9 of 10: in eight cases in GaN, AlN and diamond (four from one experiment) r²SCAN puts the solute on the observed side of the core, as its size alone would, and in GaN it picks the dislocation that gathers more Al, but not the one that gathers more Mg. Binding energies in other hosts, and the charge levels, are unchecked. In 15 repeats, a cell with 1.8 times the atoms changed r²SCAN's binding by 0.025 eV (3%) on average, and by up to 0.08 eV (20%) for a charged dopant in GaAs. In 5, a longer line changed it by 0.016 eV (1%) on average. In 29 random cases, two searches from different seeds, one twice as wide and neither with exchanges of atoms, gave main values within 0.05 eV in 25. For a vacancy and an interstitial in SiC they differed by 0.6 and 0.7 eV (19 and 66%). In 6 cases the energy at some charge differed by over 0.1 eV, so the other charges and the levels are less sure. On 67 bindings in 14 semiconductors, r²SCAN in VASP differed by 0.024 eV (2%) on average, and at most by 0.18 eV (43%), for Cu in InP. That leaves out five in which VASP ended in another spin state, and those in which it gave no value. In 58 tests of r²SCAN, PBEsol and RPBE on small cells, these settings gave forces within 0.5% of those at 600 eV with the default cores.", "doubts": ["A charged defect's binding here includes the electrostatic potential of a charged line, which depends on the distance to the other core, and in a real crystal on its screening.", "Some of these results are doubtful; see the notes after them."], "charge": {"at_the_core": 1, "in_the_perfect_crystal": 1}, "binding_energy_eV": {"r²SCAN": -0.1, "HSE06": -0.11, "dielectric-dependent r²SCAN hybrid": -0.1}, "agreement": "All find repulsion. They span 0.01 eV, or 10% of their mean size.", "by_charge": {"+1": {"r²SCAN at the core": "4 P + 6 In at 2.54–3.09 Å, 0.0 μB", "r²SCAN in the perfect crystal": "4 P + 6 In at 2.54–3.05 Å, 0.0 μB", "binding_eV": {"r²SCAN": -0.1, "HSE06": -0.11}}, "0": {"r²SCAN at the core": "4 P + 2 In at 2.49–3.10 Å, 1.0 μB", "r²SCAN in the perfect crystal": "leaves electrons in a band"}, "−1": {"r²SCAN at the core": "4 P + 1 In at 2.36–2.94 Å, 0.0 μB", "r²SCAN in the perfect crystal": "leaves electrons in a band"}, "−2": {"r²SCAN at the core": "4 P + 1 In at 2.36–2.94 Å, 1.0 μB, and metastable, as freeing carriers to a band gains 0.17 eV", "r²SCAN in the perfect crystal": "not calculated"}, "−3": {"r²SCAN at the core": "4 P + 1 In at 2.38–2.89 Å, 0.0 μB", "r²SCAN in the perfect crystal": "not calculated"}}, "charge_levels": {"about": "Transitions between the charges that count, in eV above the perfect crystal's valence edge, so with no shallow, hydrogen-like ones. HSE06 has only the charges that r²SCAN makes stable, or nearly so, in or near its gap, at the core or in the crystal. The core's are given only within the window in which the clean core stays neutral, as judged by the clean array's bands and by opening a bond to trap two carriers. Here it's narrowed by a deeper trap, which separate runs found by relaxing a guest's charged form without the guest.", "r²SCAN": {"crystal's_gap": 1.03, "in_the_perfect_crystal": "none found", "window": [0.49, 0.97], "at_the_core": {"+1/−1": 0.52, "−1/−3": 0.88}, "binding_eV_with_the_Fermi_level_at_the_window's_ends": [-0.1, 0.99]}, "HSE06": {"crystal's_gap": 1.36, "in_the_perfect_crystal": "none found", "window": [0.55, 1.23], "at_the_core": {"+1/−1": 0.77, "−1/−3": 1.16}, "binding_eV_with_the_Fermi_level_at_the_window's_ends": [-0.11, 0.97]}}, "by_place": {"about": "r²SCAN's binding at each unlike place that it relaxed, with the charge +1 there and in the perfect crystal. It leaves out 1 where the defect didn't hold that charge or the other dislocation changed, which may be lower.", "columns": ["x from the core's middle (Å)", "y", "the clean site's volume (% over the crystal's)", "nearest atoms", "binding (eV)"], "rows": [[-3.6, 6.0, 1.9, "4 P + 6 In at 2.54–3.09 Å", -0.1], [-1.1, -4.4, -3.3, "4 P + 5 In at 2.48–3.01 Å", -0.11], [-2.3, 2.4, 3.0, "5 P + 3 In at 2.60–3.22 Å", -0.12], [-6.2, 2.6, 2.2, "4 P + 6 In at 2.51–3.11 Å", -0.13], [1.4, 2.6, 3.8, "3 P + 4 In at 2.55–3.16 Å", -0.36]]}, "structures_in_r²SCAN": {"about": "Of the main states. Atoms are given in Å from the guest, with z along the line, and at the core y normal to {111}. The crystal's nearest neighbours are 2.56 Å apart. An interstitial's clean site is the six nearest atoms of the clean cell. A Löwdin charge depends on its basis, and suits only a comparison of the two places.", "clean_core": {"period_ang": 8.35, "in_8.35_ang_of_line": {"rings_of_3_4_5_or_7_atoms": {"5": 4, "7": 8}, "atoms_without_their_four_usual_neighbours": {"P bonded to 3 In and 1 P": 4}}, "shortest_and_longest_bonds_ang": {"In–P": [2.49, 2.71], "P–P": [2.24, 2.24]}, "least_and_greatest_bond_angle_deg": [92, 133]}, "at_the_core": {"ang_from_the_core's_middle": 7.0, "side": "away from the extra half-plane (stretched)", "clean_site's_Voronoi_volume_percent_over_the_crystal's": 1.9, "electron's_potential_energy_at_the_clean_site_over_the_far_atoms'_eV": -0.19, "nearest_atoms": "4 P + 6 In at 2.54–3.09 Å", "host_atoms_that_moved_over_0.3_bonds": 0, "Lowdin_charge_e": 0.74, "moment_added_to_the_cell_muB": 0.0, "charge_correction_eV": 0.06, "atoms": ["Li 0.00 0.00 0.00", "P -1.17 0.86 -2.08", "P -1.19 0.88 2.07", "P -0.06 -2.56 0.01", "P 2.43 0.82 0.07", "In 1.29 1.77 -2.11", "In -1.33 -1.72 2.13", "In -2.46 1.80 -0.01", "In -1.30 -1.75 -2.16", "In 2.50 -1.80 0.17", "In 1.27 1.78 2.19"]}, "in_the_perfect_crystal": {"nearest_atoms": "4 P + 6 In at 2.54–3.05 Å", "host_atoms_that_moved_over_0.3_bonds": 0, "Lowdin_charge_e": 0.75, "moment_added_to_the_cell_muB": 0.0, "charge_correction_eV": 0.06, "atoms": ["Li 0.00 0.00 0.00", "P -1.20 0.84 2.07", "P -1.19 0.84 -2.08", "P 2.40 0.84 0.00", "P 0.00 -2.54 -0.01", "In 1.24 1.75 2.15", "In -2.48 1.75 0.00", "In -1.24 -1.76 2.14", "In 1.24 1.75 -2.15", "In -1.24 -1.76 -2.15", "In 2.49 -1.76 0.00"]}}, "notes_on_the_results": {"doubts": ["The defect is hardly bound or is repelled, so the value is only that of the best place tried, 7 Å from the core's middle, and would tend to zero farther out."]}, "run_times": ["r²SCAN relaxation of the host alone in the dipole's cell, with a search for lower electronic states, in our DFT code (576 atoms): 53 s on one H100.", "a search of a defect's sites and shapes, with the learned potential PET-MAD, 2 runs (576 atoms): 186 to 358 s each on 16 vCPUs (AMD EPYC).", "r²SCAN relaxation of the defect in the dipole's cell, with a search for lower electronic states, in our DFT code, 37 runs (577 atoms): 49 to 520 s each on one H100.", "relaxations with a learned potential, and not DFT, 14 runs (577 atoms): 6 to 32 s each on one shared H100.", "r²SCAN relaxation of the host after the guest has left, in the dipole's cell, with a search for lower electronic states, in our DFT code, 6 runs (576 atoms): 71 to 89 s each on one H100.", "HSE06 single point of the defect in the dipole's cell, with a search for lower electronic states, in our DFT code, 3 runs (577 atoms): 127 to 135 s each on one H100.", "HSE06 single point of the host alone in the dipole's cell, with a search for lower electronic states, in our DFT code (576 atoms): 114 s on one H100.", "r²SCAN relaxation of carriers that the clean core traps, in the dipole's cell, with a search for lower electronic states, in our DFT code (576 atoms): 789 s on one H100.", "r²SCAN relaxation of carriers that the clean core traps, in the dipole's cell, with a search for lower electronic states, in our DFT code (576 atoms): 63 s on one H200.", "HSE06 single point of carriers that the clean core traps, in the dipole's cell, with a search for lower electronic states, in our DFT code (576 atoms): 121 s on one H100.", "dielectric-dependent r²SCAN hybrid single point of the defect in the dipole's cell, with a search for lower electronic states, in our DFT code (577 atoms): 155 s on one H100.", "dielectric-dependent r²SCAN hybrid single point of the host alone in the dipole's cell, with a search for lower electronic states, in our DFT code (576 atoms): 139 s on one H200.", "r²SCAN relaxation of the host alone in the perfect supercell, with a search for lower electronic states, in our DFT code (576 atoms): 46 s on one H100.", "r²SCAN relaxation of the defect in the perfect supercell, with a search for lower electronic states, in our DFT code, 5 runs (577 atoms): 48 to 64 s each on one H200.", "HSE06 single point of the defect in the perfect supercell, with a search for lower electronic states, in our DFT code (577 atoms): 107 s on one H200.", "HSE06 single point of the host alone in the perfect supercell, with a search for lower electronic states, in our DFT code (576 atoms): 111 s on one H200.", "dielectric-dependent r²SCAN hybrid single point of the defect in the perfect supercell, with a search for lower electronic states, in our DFT code (577 atoms): 148 s on one H200.", "dielectric-dependent r²SCAN hybrid single point of the host alone in the perfect supercell, with a search for lower electronic states, in our DFT code (576 atoms): 148 s on one H200."]}